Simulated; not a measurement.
{"formula": "Y4O4Te3", "space_group": "Amm2", "property": "infrared spectrum", "method": {"name": "r²SCAN, from the harmonic vibrations at Γ and the Born charges", "program": "dft", "known_error": "In our tests of r²SCAN on 200 measured infrared and Raman lines of 41 crystals, half of the frequencies were within 1.6% and nine in ten within 7%, soft ones worst, but no intensity was compared with a measurement."}, "notes": ["By symmetry, the optical modes are 3A2, seen in Raman spectra alone; and 10A1 + 10B1 + 7B2, seen in both Raman and infrared spectra.", "Only a few kinds of bond are examined in naming a mode's motion, so it may also stretch others.", "The lines are at their harmonic, transverse frequencies, and a negative one is imaginary. Stability away from Γ wasn't calculated. Intensities are areas, averaged over directions and for a mole of the formula as it's written. A relative one has the largest as 100, and is null where symmetry forbids the line. Brackets give the direction of the field that is absorbed. Only the main shares of the kinetic energy are given.", "The values leave out spin–orbit coupling."], "caution": "Some of these results are doubtful; see the notes after them.", "values": {"infrared_active_lines": 27, "strongest_line_cm-1": 357, "its_intensity_km_per_mol": 2754, "total_intensity_km_per_mol": 9659, "highest_polar_longitudinal_frequency_cm-1": 515, "lines": [{"frequency_cm-1": -15, "symmetry": "B2 (∥ b)", "relative_intensity": 0, "raman_active": true, "kinetic_energy": "Te 98%"}, {"frequency_cm-1": 32, "symmetry": "B1 (∥ a)", "relative_intensity": 8, "raman_active": true, "kinetic_energy": "Te 58%, Y 35%"}, {"frequency_cm-1": 69, "symmetry": "A2", "relative_intensity": null, "raman_active": true, "kinetic_energy": "Te 96%"}, {"frequency_cm-1": 76, "symmetry": "A1 (∥ c)", "relative_intensity": 0, "raman_active": true, "kinetic_energy": "Te 76%, Y 20%"}, {"frequency_cm-1": 83, "symmetry": "B1 (∥ a)", "relative_intensity": 0, "raman_active": true, "kinetic_energy": "Te 55%, Y 41%"}, {"frequency_cm-1": 87, "symmetry": "B2 (∥ b)", "relative_intensity": 9, "raman_active": true, "kinetic_energy": "Te 52%, Y 43%"}, {"frequency_cm-1": 112, "symmetry": "B1 (∥ a)", "relative_intensity": 0, "raman_active": true, "kinetic_energy": "Y 63%, Te 36%"}, {"frequency_cm-1": 114, "symmetry": "A1 (∥ c)", "relative_intensity": 5, "raman_active": true, "kinetic_energy": "Y 63%, Te 36%"}, {"frequency_cm-1": 126, "symmetry": "A1 (∥ c)", "relative_intensity": 8, "raman_active": true, "kinetic_energy": "Y 59%, Te 39%"}, {"frequency_cm-1": 141, "symmetry": "B2 (∥ b)", "relative_intensity": 0, "raman_active": true, "kinetic_energy": "Y 94%"}, {"frequency_cm-1": 143, "symmetry": "A2", "relative_intensity": null, "raman_active": true, "kinetic_energy": "Y 93%"}, {"frequency_cm-1": 147, "symmetry": "B1 (∥ a)", "relative_intensity": 17, "raman_active": true, "kinetic_energy": "Te 97%"}, {"frequency_cm-1": 153, "symmetry": "B1 (∥ a)", "relative_intensity": 0, "raman_active": true, "kinetic_energy": "Y 96%"}, {"frequency_cm-1": 171, "symmetry": "B2 (∥ b)", "relative_intensity": 0, "raman_active": true, "kinetic_energy": "Y 99%"}, {"frequency_cm-1": 187, "symmetry": "A1 (∥ c)", "relative_intensity": 0, "raman_active": true, "kinetic_energy": "Te 96%"}, {"frequency_cm-1": 190, "symmetry": "B1 (∥ a)", "relative_intensity": 5, "raman_active": true, "kinetic_energy": "Y 84%"}, {"frequency_cm-1": 193, "symmetry": "A1 (∥ c)", "relative_intensity": 0, "raman_active": true, "kinetic_energy": "Y 87%"}, {"frequency_cm-1": 213, "symmetry": "A1 (∥ c)", "relative_intensity": 0, "raman_active": true, "kinetic_energy": "Y 98%"}, {"frequency_cm-1": 245, "symmetry": "B1 (∥ a)", "relative_intensity": 80, "raman_active": true, "kinetic_energy": "O 82%, Y 18%", "motion": "stretches Y–O"}, {"frequency_cm-1": 343, "symmetry": "A1 (∥ c)", "relative_intensity": 0, "raman_active": true, "kinetic_energy": "O 96%"}, {"frequency_cm-1": 351, "symmetry": "B1 (∥ a)", "relative_intensity": 10, "raman_active": true, "kinetic_energy": "O 92%"}, {"frequency_cm-1": 352, "symmetry": "A1 (∥ c)", "relative_intensity": 5, "raman_active": true, "kinetic_energy": "O 91%"}, {"frequency_cm-1": 357, "symmetry": "B2 (∥ b)", "relative_intensity": 100, "raman_active": true, "kinetic_energy": "O 88%", "motion": "stretches Y–O"}, {"frequency_cm-1": 405, "symmetry": "A1 (∥ c)", "relative_intensity": 81, "raman_active": true, "kinetic_energy": "O 91%", "motion": "stretches Y–O"}, {"frequency_cm-1": 406, "symmetry": "A2", "relative_intensity": null, "raman_active": true, "kinetic_energy": "O 96%", "motion": "stretches Y–O"}, {"frequency_cm-1": 409, "symmetry": "B1 (∥ a)", "relative_intensity": 0, "raman_active": true, "kinetic_energy": "O 99%", "motion": "stretches Y–O"}, {"frequency_cm-1": 411, "symmetry": "B2 (∥ b)", "relative_intensity": 13, "raman_active": true, "kinetic_energy": "O 96%", "motion": "stretches Y–O"}, {"frequency_cm-1": 422, "symmetry": "B1 (∥ a)", "relative_intensity": 0, "raman_active": true, "kinetic_energy": "O 94%", "motion": "stretches Y–O"}, {"frequency_cm-1": 446, "symmetry": "A1 (∥ c)", "relative_intensity": 0, "raman_active": true, "kinetic_energy": "O 94%", "motion": "stretches Y–O"}, {"frequency_cm-1": 479, "symmetry": "B2 (∥ b)", "relative_intensity": 5, "raman_active": true, "kinetic_energy": "O 97%", "motion": "stretches Y–O"}]}, "structure": {"cell": {"a": 8.764, "b": 3.943, "c": 12.937}, "sites": [["Y", "2a", 0, 0, 0], ["Y", "2b", 0.5, 0, 0.0174], ["Y", "4c", 0.2391, 0, 0.6583], ["O", "2a", 0, 0, 0.5751], ["O", "2b", 0.5, 0, 0.6037], ["O", "4c", 0.245, 0, 0.0743], ["Te", "2a", 0, 0, 0.2959], ["Te", "4c", 0.3409, 0, 0.3462]], "relaxed_in": "r²SCAN", "starting_structure": "a calculated one from the Alexandria database"}, "ground_state": {"method": "r²SCAN", "program": "dft", "energy_above_hull_meV_per_atom": 105, "magnetic_order": "none"}, "notes_on_the_results": {"notes": ["The second strongest line, at 405 cm⁻¹, is 81% as strong as the strongest, so a small error could make them change places.", "The Born charges, as means over directions and each element's atoms, are 4.20 for Y, −2.94 for O and −1.67 for Te. A line's dipole needn't follow from the mean Born charges, since their principal values run from −3.57 to −2.17 for O and from −7.89 to 2.29 for Te.", "The lowest vibration at Γ, at 15i cm⁻¹, is too near zero to tell whether the crystal would distort.", "The remaining notes are on the crystal's structure and ground state.", "At its size, the gap in r²SCAN is typically 20 to 40% too narrow, by our tests, and can be under half the real one."]}, "run_times": {"this_property": ["r²SCAN DFPT Γ-point phonons, permittivity and Born charges with their ground state (11 atoms, 240 k-points, 810-point k-mesh for the density and further k-points of its own for the field's response): 7.7 min on 16 vCPUs (Intel Xeon).", "r²SCAN DFPT Γ-point phonons with their ground state (11 atoms, 750 k-points): 4.7 min on 16 vCPUs (Intel Xeon).", "Together these used 3.3 vCPU-hours."]}}